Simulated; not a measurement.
{"material": "amorphous Hf₀.₉Ba₀.₁O₁.₉ on Si", "family": "amorphous insulators on silicon, germanium and other cubic channels", "design": {"channel": "Si", "host": "Hf", "guest": "Ba", "share": 0.1, "nitrogen": 0}, "what": "one cell of amorphous Hf₀.₉Ba₀.₁O₁.₉", "formula": "Ba3Hf31O65", "method": "Quenched from the melt with the learned potential PET-MAD, which also gave the vibrations, and relaxed with its cell in r²SCAN (our DFT code). The gap with vibrations is from one snapshot, so its difference from the gap at rest is noisy. A gap is at Γ. It passes over one filled level for every 20 anions, and up to as many empty ones that are spread over fewer than ten atoms. The optical permittivity is from r²SCAN in VASP.", "check_against_measurements": {"summary": "This method failed its check, against internal photoemission from one group on 12 channels and photoemission from seven groups on silicon. Between channels, a change in the insulator's conduction edge over the channel's valence edge was 0.68 eV off (root mean square), where 0.5 was allowed and predicting no change gives 0.70. A change of insulator was 0.69 eV off for electrons, against 0.64, and 0.87 for holes, against 0.92. Without silica, both were about twice as far off as predicting no change. Against internal photoemission, the conduction edges of insulators other than silica lay 0.5 eV too low on silicon, on average, and 0.5 eV too high on germanium. Barriers for holes were 0.7 eV too high on average, and Al₂O₃'s and HfO₂'s on silicon 0.9 to 2.3 eV too high. Nine of the alloy channels weren't compared, SiGe among them. The channel's gap, which the barrier for electrons subtracts, is unchecked, as are the density, the permittivity and the bonds.", "properties": {}}, "caveats": ["By our own rule, a cell is partly crystallised if its cations' strongest Bragg peak is over half a perfect crystal's. Glassy ones have 0.15 to 0.4 of it, and some lie between.", "The hybrid's gaps of these glasses can miss those of real films by about 2 eV either way. Silica's is 9.9 eV against a measured 8.9 (Afanas'ev and Stesmans, 2000)."], "quench_ps": 13.8, "partly_crystallised": false, "density_g_cm3": 8.51, "optical_permittivity_zz": 4.037, "gap_ev": {"r2scan": 4.492, "hse06": 5.557, "dielectric_dependent_pbe0": 6.288, "dielectric_dependent_pbe0_with_vibrations": 5.888}, "cations": {"Ba": {"anions_around": 6.667, "median_bond_angstrom": 2.739}, "Hf": {"anions_around": 6.258, "median_bond_angstrom": 2.093}}, "largest_force_left_ev_angstrom": 0.023, "structure_from_learned_potential": {"lattice_angstrom": [[11.155, 0.0, 0.0], [0.0, 11.155, 0.0], [0.0, 0.0, 11.155]], "sites_fractional": [["O", 0.6644, 0.5644, 0.6607], ["Hf", 0.6358, 0.4817, 0.82], ["Hf", 0.2521, 0.9179, 0.2797], ["Hf", 0.8056, 0.7704, 0.888], ["O", 0.7206, 0.602, 0.9341], ["O", 0.1252, 0.9809, 0.4209], ["O", 0.1956, 0.7645, 0.5943], ["Hf", 0.5073, 0.0001, 0.5035], ["Hf", 0.8534, 0.1007, 0.0639], ["Hf", 0.3788, 0.1526, 0.747], ["O", 0.8551, 0.9202, 0.0437], ["O", 0.2648, 0.5166, 0.9314], ["Hf", 0.3205, 0.6159, 0.7842], ["Hf", 0.7702, 0.2208, 0.8136], ["O", 0.0188, 0.4258, 0.9695], ["O", 0.2544, 0.1124, 0.6292], ["O", 0.3476, 0.3379, 0.3291], ["O", 0.856, 0.7097, 0.7281], ["Hf", 0.5095, 0.6083, 0.5624], ["O", 0.9515, 0.8807, 0.8409], ["Hf", 0.6277, 0.2521, 0.0968], ["Ba", 0.8474, 0.3619, 0.3376], ["O", 0.1359, 0.0605, 0.9534], ["O", 0.3987, 0.0063, 0.8741], ["O", 0.5762, 0.3839, 0.9876], ["O", 0.2202, 0.3263, 0.0799], ["O", 0.7361, 0.2361, 0.5149], ["O", 0.0791, 0.9415, 0.2059], ["O", 0.8013, 0.3922, 0.8561], ["Hf", 0.7035, 0.956, 0.2995], ["O", 0.2544, 0.105, 0.2736], ["O", 0.8923, 0.008, 0.3518], ["Hf", 0.2051, 0.4245, 0.2361], ["O", 0.0954, 0.2198, 0.7743], ["O", 0.8007, 0.8059, 0.4046], ["O", 0.6771, 0.8101, 0.2009], ["O", 0.7908, 0.5694, 0.4311], ["Hf", 0.3838, 0.3823, 0.9915], ["O", 0.8457, 0.5355, 0.1824], ["O", 0.1736, 0.9172, 0.7715], ["O", 0.5416, 0.1049, 0.6636], ["O", 0.1453, 0.7793, 0.0056], ["Hf", 0.0384, 0.7788, 0.704], ["O", 0.5278, 0.0112, 0.307], ["O", 0.9338, 0.67, 0.9931], ["O", 0.5846, 0.3085, 0.2673], ["Hf", 0.4923, 0.4631, 0.3056], ["O", 0.6328, 0.3143, 0.7376], ["O", 0.4076, 0.9247, 0.6421], ["Ba", 0.4875, 0.7132, 0.1009], ["O", 0.3225, 0.5592, 0.6106], ["O", 0.8558, 0.1034, 0.7041], ["Hf", 0.8437, 0.0975, 0.5239], ["O", 0.9708, 0.734, 0.5339], ["O", 0.4696, 0.7011, 0.714], ["O", 0.6089, 0.7492, 0.5214], ["O", 0.6879, 0.9958, 0.482], ["O", 0.411, 0.6209, 0.3963], ["O", 0.9817, 0.1906, 0.4624], ["Hf", 0.9891, 0.8448, 0.3875], ["O", 0.3491, 0.9182, 0.4339], ["O", 0.9279, 0.1665, 0.9117], ["O", 0.9967, 0.1617, 0.143], ["O", 0.8005, 0.3162, 0.0946], ["O", 0.6951, 0.1444, 0.9535], ["Hf", 0.8495, 0.4757, 0.0163], ["Hf", 0.5614, 0.2795, 0.5718], ["Hf", 0.0638, 0.1266, 0.307], ["Hf", 0.4203, 0.1777, 0.277], ["O", 0.306, 0.2547, 0.8836], ["Hf", 0.2233, 0.9447, 0.5771], ["Hf", 0.7667, 0.6645, 0.2752], ["O", 0.6108, 0.5772, 0.2432], ["Hf", 0.2434, 0.6482, 0.4577], ["O", 0.094, 0.3037, 0.3015], ["Hf", 0.4844, 0.8644, 0.7917], ["O", 0.7219, 0.1017, 0.189], ["Hf", 0.2549, 0.9206, 0.9539], ["O", 0.0208, 0.9585, 0.617], ["O", 0.6481, 0.8473, 0.8597], ["Hf", 0.9974, 0.8254, 0.0949], ["O", 0.9397, 0.7476, 0.241], ["O", 0.4663, 0.169, 0.4569], ["O", 0.362, 0.7718, 0.8925], ["O", 0.138, 0.5669, 0.1521], ["O", 0.1307, 0.6467, 0.7939], ["O", 0.1653, 0.5061, 0.4045], ["Hf", 0.78, 0.6916, 0.5555], ["O", 0.3886, 0.4853, 0.1524], ["O", 0.5432, 0.4406, 0.485], ["O", 0.4476, 0.2159, 0.1006], ["Hf", 0.0289, 0.0486, 0.7826], ["Hf", 0.1094, 0.5891, 0.9819], ["Ba", 0.1873, 0.3276, 0.5603], ["O", 0.4037, 0.304, 0.6583], ["O", 0.1668, 0.7662, 0.343], ["O", 0.4564, 0.4991, 0.8393], ["O", 0.3301, 0.8966, 0.1205], ["Hf", 0.1154, 0.246, 0.9526]]}, "structure_after_r2scan": {"lattice_angstrom": [[10.982, 0.134, -0.331], [0.134, 10.976, 0.117], [-0.331, 0.117, 11.32]], "sites_fractional": [["O", 0.6612, 0.5902, 0.6726], ["Hf", 0.6388, 0.4845, 0.8233], ["Hf", 0.2715, 0.9213, 0.2659], ["Hf", 0.8228, 0.7814, 0.9015], ["O", 0.719, 0.6059, 0.9409], ["O", 0.1344, 0.9793, 0.4194], ["O", 0.153, 0.779, 0.5435], ["Hf", 0.5169, 0.9545, 0.4891], ["Hf", 0.8542, 0.0614, 0.0595], ["Hf", 0.386, 0.1513, 0.7473], ["O", 0.8845, 0.8822, 0.0546], ["O", 0.2884, 0.5201, 0.9245], ["Hf", 0.3101, 0.626, 0.7705], ["Hf", 0.7466, 0.2084, 0.81], ["O", 0.0102, 0.4221, 0.9716], ["O", 0.2101, 0.1035, 0.6612], ["O", 0.3481, 0.3377, 0.3398], ["O", 0.8533, 0.7134, 0.7415], ["Hf", 0.4942, 0.6067, 0.5822], ["O", 0.95, 0.8981, 0.8268], ["Hf", 0.634, 0.2549, 0.0989], ["Ba", 0.8434, 0.371, 0.3463], ["O", 0.1446, 0.0572, 0.9352], ["O", 0.3984, 0.9971, 0.87], ["O", 0.5554, 0.3901, 0.9779], ["O", 0.2083, 0.3218, 0.0763], ["O", 0.7335, 0.24, 0.5015], ["O", 0.0983, 0.9406, 0.19], ["O", 0.7832, 0.3728, 0.8908], ["Hf", 0.7071, 0.956, 0.3006], ["O", 0.261, 0.1085, 0.2788], ["O", 0.8959, 0.0085, 0.3487], ["Hf", 0.2036, 0.4263, 0.2344], ["O", 0.0745, 0.2439, 0.7975], ["O", 0.7892, 0.8126, 0.4141], ["O", 0.6836, 0.8116, 0.2003], ["O", 0.7743, 0.5746, 0.4467], ["Hf", 0.3728, 0.3617, 0.0059], ["O", 0.8629, 0.5575, 0.1894], ["O", 0.1766, 0.8923, 0.7537], ["O", 0.5803, 0.141, 0.7298], ["O", 0.1567, 0.7637, 0.9961], ["Hf", 0.0232, 0.782, 0.7039], ["O", 0.5176, 0.9884, 0.3053], ["O", 0.9463, 0.6587, 0.9901], ["O", 0.5836, 0.3047, 0.2771], ["Hf", 0.4962, 0.4675, 0.317], ["O", 0.6618, 0.3485, 0.7096], ["O", 0.4211, 0.9811, 0.6405], ["Ba", 0.4966, 0.7005, 0.0905], ["O", 0.2983, 0.5647, 0.5978], ["O", 0.8648, 0.1303, 0.6966], ["Hf", 0.85, 0.102, 0.5219], ["O", 0.9489, 0.7164, 0.5503], ["O", 0.4039, 0.7501, 0.6697], ["O", 0.5891, 0.7775, 0.5396], ["O", 0.6942, 0.0019, 0.4803], ["O", 0.4196, 0.6238, 0.4043], ["O", 0.9871, 0.1921, 0.4548], ["Hf", 0.9849, 0.8523, 0.4305], ["O", 0.3494, 0.8829, 0.4394], ["O", 0.9148, 0.1378, 0.9117], ["O", 0.9902, 0.1568, 0.131], ["O", 0.7844, 0.3451, 0.1245], ["O", 0.6953, 0.1426, 0.9683], ["Hf", 0.847, 0.4862, 0.0284], ["Hf", 0.5667, 0.2735, 0.5718], ["Hf", 0.0657, 0.123, 0.3023], ["Hf", 0.4307, 0.1821, 0.2919], ["O", 0.3364, 0.2568, 0.8732], ["Hf", 0.2363, 0.9413, 0.5784], ["Hf", 0.7735, 0.6691, 0.2884], ["O", 0.6193, 0.5706, 0.2488], ["Hf", 0.2452, 0.6597, 0.4371], ["O", 0.0914, 0.3031, 0.2911], ["Hf", 0.4861, 0.8682, 0.7871], ["O", 0.7269, 0.0956, 0.1846], ["Hf", 0.2559, 0.9088, 0.9486], ["O", 0.9864, 0.9549, 0.5974], ["O", 0.6511, 0.8459, 0.8616], ["Hf", 0.0496, 0.7671, 0.144], ["O", 0.958, 0.7452, 0.29], ["O", 0.4832, 0.1424, 0.4658], ["O", 0.379, 0.7629, 0.8868], ["O", 0.1268, 0.5753, 0.1398], ["O", 0.1215, 0.6363, 0.7821], ["O", 0.1633, 0.5172, 0.3847], ["Hf", 0.7661, 0.6976, 0.5689], ["O", 0.3801, 0.4836, 0.1663], ["O", 0.5395, 0.4422, 0.4986], ["O", 0.4499, 0.2154, 0.1125], ["Hf", 0.04, 0.0629, 0.769], ["Hf", 0.1152, 0.5745, 0.9624], ["Ba", 0.1755, 0.3386, 0.5573], ["O", 0.3935, 0.285, 0.6311], ["O", 0.2036, 0.7512, 0.2802], ["O", 0.4662, 0.5283, 0.7633], ["O", 0.3427, 0.8986, 0.1101], ["Hf", 0.075, 0.2374, 0.9708]]}, "run_times": ["r²SCAN and HSE06 on the channel's crystal in our DFT code (8 atoms): 26 s on 16 vCPUs (Intel Xeon).", "melt, quench and vibrations of the glass with PET-MAD, 6 runs (99 atoms): 970 to 2,578 s each on 4 vCPUs (AMD EPYC, Intel Xeon).", "r²SCAN relaxation of the glass in our DFT code, 6 runs (99 atoms): 268 to 733 s each on 16 vCPUs (Intel Xeon).", "levels of the glass in our DFT code, once with HSE06 and twice with dielectric-dependent PBE0, 6 runs (99 atoms): 452 to 945 s each on 16 vCPUs (AMD EPYC, Intel Xeon).", "melt and quench of the insulator on the channel with PET-MAD, 10 runs (214 atoms): 519 to 1,431 s each on 16 vCPUs (AMD EPYC, Intel Xeon).", "r²SCAN relaxation of the stack in our DFT code, 10 runs (214 atoms): 172 to 521 s each on 16 vCPUs (AMD EPYC, Intel Xeon)."]}